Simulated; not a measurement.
{"formula": "LaSc2Se4", "space_group": "Cmcm", "property": "optical response and colour of a metal", "method": {"name": "r²SCAN", "program": "dft", "known_error": "In our tests on 21 metals, its reflectance near 633 nm missed the measured one by 4 percentage points in the median, but by 19 to 28 in copper, TiN and AuAl₂, and in an earlier test by 38 in VN."}, "notes": ["The spectrum is that of independent particles, without local fields or spin–orbit coupling. The free electrons' damping isn't calculated, but taken as 0.1 eV. The transitions between bands are smeared by 0.1 eV, and their lifetimes, which would smooth peaks and dips, are left out.", "A reflectance is a flat surface's at normal incidence, and the colour is that of its mirror reflection in daylight. They and ε are means over polarisations. The film is free-standing and has that mean ε, and the sunlight is AM1.5G. The sphere is far smaller than the wavelength, and a value for a range is a mean over photon energy.", "r²SCAN misplaces the f levels of La, so the transitions from or to them are unreliable.", "The lowest plasmon is taken as the first energy at which ε₁ rises through zero with an ε₂ under 2, or under 5 if that zero is sharp. The strongest peak of energy loss can lie far higher. Over 8 eV ε₁ often grazes zero, so the plasmon can be many eV wide, and another zero could have counted. Its energy hasn't been tested against measurement."], "structure": {"cell": {"a": 3.981, "b": 12.804, "c": 13.352}, "sites": [["La", "4c", 0, 0.1192, 0.25], ["Sc", "8f", 0, 0.3713, 0.0624], ["Se", "4a", 0, 0, 0], ["Se", "4c", 0, 0.4449, 0.25], ["Se", "8f", 0, 0.2688, 0.6146]], "relaxed_in": "r²SCAN", "starting_structure": "a calculated one from the Alexandria database"}, "values": {"unscreened_plasma_energy_of_free_electrons_eV": 2.11, "least_unscreened_plasma_energy_over_polarisations_eV": 1.4, "polarisation_of_plasmon_and_onset": "along a", "lowest_plasmon_eV": 16.92, "interband_onset_eV": null, "reflectance_percent": {"450 nm": 30, "550 nm": 22, "633 nm": 19, "650 nm": 18}, "permittivity_at_633_nm": {"ε1": 6.2, "ε2": 0.77}, "interband_ε2": {"0.5 eV": 13, "0.75 eV": 13, "1 eV": 6.0, "1.25 eV": 3.7, "1.5 eV": 1.5, "2 eV": 0.69, "3 eV": 4.5, "5 eV": 8.4}, "colour_CIELAB": {"L*": 54, "a*": -1, "b*": -12, "C*": 12}, "sunlight_absorbed_by_an_opaque_piece_percent": 73, "daylight_through_a_10_nm_film_percent": 81, "width_of_hyperbolic_range_eV": 0.21, "absorption_of_a_small_sphere_in_water_um2_per_um3": {"400 to 700 nm": 2.4, "700 to 1350 nm": 9.6}, "mean_interband_ε2_from_800_to_2500_nm": 7.3}, "ground_state": {"method": "r²SCAN", "program": "dft", "energy_above_hull_meV_per_atom": 8, "magnetic_order": "none"}, "notes_on_the_results": {"notes": ["The free electrons' plasma energy is 2.11 eV (3.0 along a, 1.4 along b and 1.4 along c). The plasmon is given for light polarised along a, where the crystal conducts best. That polarisation's ε₁ first rises through zero at 1.14 eV, but with an ε₂ of 2.6 that is too damped to count as a plasmon. With such a loss a zero counts only if its width is under a fifth of its energy, and this one's width is 0.35 eV. The lowest zero that is sharp, or has little loss, is the plasmon at 16.92 eV. By axis, the lowest plasmons are: none under 8 eV (a zero at 1.14 eV is too damped) along a, 1.43 eV (a zero at 0.30 eV is too damped) along b and none under 8 eV (a zero at 0.28 eV is too damped) along c.", "Up to 8 eV, the mean ε₂ of the transitions between bands has local peaks of 15 at 0.6 eV, 11 at 3.6 eV and 9.3 at 5.5 eV. For light polarised along a, the ε₂ of the transitions between bands is already over 1 at 0.3 eV, the lowest energy that is looked at, so no onset is given. But it falls under 1 higher up. Counting only energies below 5 eV, it stays there longest from 1.89 eV, and that stretch ends at 2.24 eV. A clear window, in which it stays under 1 just above the plasmon, is looked for only where the plasmon lies under 5 eV.", "At 633 nm, depending on the polarisation, it reflects 18% along a, 16% along b and 21% along c, a contrast of 5 points.", "Between 0.5 and 5 eV, a small sphere of it in water absorbs with its most prominent peak at 1.34 eV, where its cross-section for each volume is 17 μm² per μm³ and ε is −2.2 + 3.3i for the polarisation that absorbs most. By 5 eV that cross-section has risen further, to 38. The sphere's plasmon needs ε₁ near −3.5 and a small ε₂.", "From 0.36 eV to 0.57 eV the crystal is hyperbolic: ε₁ is negative for one polarisation and positive for another, and in both larger in size than ε₂. The loss matters least at 0.44 eV, where ε is −35 + 18i along a, 18 + 9.6i along b and 4.0 + 22i along c. Its lower end is set by the positive ε₁, and just beyond it ε is 7.5 + 8.6i along b. Its upper end is set by the positive ε₁, and just beyond it ε is 22 + 24i along b."]}, "run_times": {"this_property": ["r²SCAN single point with independent-particle optics (14 atoms, 192 k-points, 238 bands, k·p interpolation between the k-points): 4.9 min on 4 vCPUs (AMD EPYC)."]}}